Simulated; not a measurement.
{"formula": "NaTlPb2I6", "space_group": "R3", "property": "Bader charges", "method": {"name": "r²SCAN+rVV10, with Bader's analysis of the density", "program": "our DFT code", "known_error": "In our tests on over 100 crystals, our DFT code's and VASP's mean charges of an element differed by 0.01 e in the median, and by about 0.3 e at most, in perchlorates, where our DFT code's match a calculation with all the electrons."}, "notes": ["A Bader charge is not an oxidation state: in a salt it's usually smaller, and in an alloy it also counts how the atoms share the space.", "Our own script averages the atoms' charges, and gives any maximum of the density on a bond between two like atoms of a non-metal or metalloid to those atoms.", "The values leave out spin–orbit coupling.", "The remaining notes are on the crystal's structure and ground state.", "Without spin–orbit coupling, the gap in r²SCAN+rVV10 of a halide of Tl or Pb is typically about 10% too narrow.", "With spin–orbit coupling a gap in r²SCAN+rVV10 is usually too narrow, so it needn't be nearer the real one than the gap without."], "values": {"mean_charges_e": {"Na": 0.87, "Tl": 0.6, "Pb": 1.03, "I": -0.59}, "mean_basin_volumes_Å3": {"Na": 10.4, "Tl": 33.4, "Pb": 27.0, "I": 53.4}}, "structure": {"cell": {"a": 8.169, "c": 22.181}, "sites": [["Na", "3a", 0, 0, 0], ["Tl", "3a", 0, 0, 0.4924], ["Pb", "3a", 0, 0, 0.1896], ["Pb", "3a", 0, 0, 0.683], ["I", "9b", 0.0106, 0.3407, 0.264], ["I", "9b", 0.0497, 0.7013, 0.7608]], "relaxed_in": "r²SCAN+rVV10", "starting_structure": "a calculated one from the Alexandria database"}, "ground_state": {"method": "r²SCAN+rVV10", "program": "our DFT code", "energy_above_hull_meV_per_atom": 47, "magnetic_order": "none"}, "notes_on_the_results": {"notes": ["The basins leave out 2% of the cell, where the density is under 0.001 electrons per bohr³."]}, "run_times": {"this_property": ["Our DFT code, r²SCAN+rVV10 single point with Bader charges (10 atoms, 98 k-points): 57 s on 4 vCPUs (Intel Xeon)."]}}